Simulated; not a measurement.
{"formula": "TaOI2", "space_group": "C2/m", "property": "self-trapping of a carrier as a small polaron", "of": {"carrier": "electron"}, "method": {"name": "r²SCAN+rVV10 supercell at one k-point, searched from several distortions in PBEsol, with the carrier's self-interaction avoided by taking its energy from an orbital of the distorted, neutral cell and its forces from a run with a twentieth of it", "program": "VASP 6.6.1, with our DFT code for the permittivities", "known_error": "In 34 cases in oxides and halides, of which only three were free holes, it agreed with measurement on whether a carrier traps itself."}, "notes": ["A starting distortion around a single atom was calculated for Ta, and for no other element.", "The values leave out spin–orbit coupling.", "The remaining notes are on the crystal's structure and ground state.", "The gap of a halide in r²SCAN+rVV10 is typically 25 to 35% too narrow, by our tests."], "values": {"trapping_energy_eV": 0.0}, "structure": {"cell": {"a": 15.443, "b": 3.864, "c": 7.461, "beta": 105.29}, "sites": [["Ta", "4i", 0.0004, 0, 0.2945], ["O", "4i", 0.5007, 0, 0.2874], ["I", "4i", 0.1263, 0, 0.0679], ["I", "4i", 0.1547, 0, 0.5863]], "relaxed_in": "r²SCAN+rVV10", "starting_structure": "a measured one from the Crystallography Open Database"}, "ground_state": {"method": "r²SCAN+rVV10", "program": "our DFT code", "energy_above_hull_meV_per_atom": 0, "magnetic_order": "none"}, "notes_on_the_results": {"notes": ["The supercell has 48 atoms, and its images lie 10.9 Å apart. In that cell, at one mean-value k-point, away from Γ, VASP relaxed two starting distortions with PBEsol, in which none bound the electron, and then the likeliest of them with r²SCAN+rVV10. In r²SCAN+rVV10, at that k-point, the undistorted cell's lowest empty orbital is 81% on Ta and 18% on I, counting only what lies within spheres about the atoms, which would miss much of it if it is s-like.", "No self-trapped electron was found. From the likeliest starting structure it spread too far to count as localised in both functionals, even when the forces that it exerts on the atoms were artificially increased. So the trapping energy is given as 0. A large polaron, wider than the cell, isn't ruled out."]}, "run_times": {"this_property": ["Our DFT code, r²SCAN single point (8 atoms, 48 k-points): 9 s on 4 vCPUs (Intel Xeon Platinum 8375C).", "Our DFT code, r²SCAN single point (8 atoms, 200 k-points): 3 s on one H100 GPU.", "Our DFT code, r²SCAN single point with band energies, 3 runs (8 atoms, 48 k-points): from 5 s (bands at 10 k-points) to 16 s (bands at 109 k-points) on 4 vCPUs, summing to 31 s.", "Our DFT code, r²SCAN DFPT Γ-point phonons, permittivity and Born charges with their ground state (8 atoms, 120 k-points, further k-points of its own for the field's response): 5 s on one H100 GPU.", "pydefect, finite-size charge corrections: 2 s on 4 vCPUs (Intel Xeon)."]}}